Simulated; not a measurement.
{"formula": "Ga2PaBr6", "space_group": "R-3", "property": "electric field gradients and quadrupole couplings", "method": {"name": "r²SCAN+rVV10", "program": "dft", "known_error": "In our tests on 74 crystals, none a known magnet or with a U, 83 quadrupole couplings lay typically 10% from the measured ones, but small ones can be far off, and in four salts with nearly degenerate d orbitals Fe's Mössbauer splittings were mostly 1.6 to 3 times too large."}, "notes": ["The gradients are for atoms at rest. Vzz is the tensor's principal value of largest size. A coupling is the size of eQVzz/h, for the isotope's tabulated quadrupole moment Q (Stone, IAEA, INDC(NDS)-0833, 2021).", "Spin–orbit coupling is left out, which can move the gradients at and beside Pa. In our tests it moved some heavy elements' by next to nothing, and Bi's in Bi₂Se₃ by over half.", "The gradients are those of the magnetic state, whose order, uneven filling of the orbitals or slight distortion can give a site a gradient or an asymmetry that the structure's symmetry forbids. Where it makes a site's atoms differ, the largest is given. An NQR line leaves out the hyperfine field of that order, which would split it.", "The remaining notes are on the crystal's structure and ground state.", "Few compounds of Pa have been made, so a missing competing phase is likelier than usual.", "A partly filled 5f shell has several states in r²SCAN, and a calculation can end in one that is up to 0.1 eV per atom above the lowest, with another gap and another ranking of the magnetic orders.", "r²SCAN puts the filled 5f levels of protactinium too high and the empty ones too low, so the real gap may be much wider than r²SCAN's, as it was by 1.5 to 2 eV in our tests of three dioxides.", "With spin–orbit coupling a gap in r²SCAN+rVV10 is usually too narrow, so it needn't be nearer the real one than the gap without.", "r²SCAN+rVV10 can choose the wrong magnetic order, or give one to a crystal that really has none."], "caution": "Some of these results are doubtful; see the notes after them.", "values": {"sites": {"Ga": {"Vzz_1e21_V_per_m2": 0.51, "asymmetry": 0.0, "isotope": "69Ga", "quadrupole_coupling_size_MHz": 2.11, "highest_NQR_line_MHz": 1.06}, "Pa": {"Vzz_1e21_V_per_m2": null}, "Br": {"Vzz_1e21_V_per_m2": -4.13, "asymmetry": 0.84, "Vzz_axis": "at 63° to its shortest bond (to Pa)", "isotope": "79Br", "quadrupole_coupling_size_MHz": 30.8, "highest_NQR_line_MHz": 17.1}}}, "structure": {"cell": {"a": 7.489, "c": 19.039}, "sites": [["Ga", "6c", 0, 0, 0.2081], ["Pa", "3a", 0, 0, 0], ["Br", "18f", 0.0035, 0.4103, 0.7542]], "relaxed_in": "r²SCAN+rVV10", "starting_structure": "a calculated one from the Alexandria database"}, "ground_state": {"method": "r²SCAN+rVV10", "program": "dft", "energy_above_hull_meV_per_atom": 78, "magnetic_order": "ferromagnetic", "kind_of_order_is_decided_in_this_method": false}, "notes_on_the_results": {"notes": ["In 10²¹ V/m², Vzz comes out as −6.79 (asymmetry 0.00) at Pa. That isn't given as a value, since the f shell may be partly filled, and this calculation can't be relied on for which of its orbitals are filled.", "By Löwdin's projections, Br's p orbital along the axis of Vzz holds 1.78 electrons, and the two across it 1.74 each on average. These counts move charge from anions to cations, so they compare only between sites with like neighbours, and to about 0.03 electron. In our tests an imbalance of under 0.2 electron followed the gradient poorly.", "Where the asymmetry is near 1, Vzz's sign and axis say little.", "The remaining notes are on the crystal's structure and ground state.", "The ground state's moments on protactinium are the spins alone, without the orbital moments that spin–orbit coupling brings. The real moments on protactinium, and their order, may be quite different, or they may vanish.", "The magnetic order is undecided, since the lowest states are too close to rank with confidence. The spins lie 7.5 Å or more apart and hardly couple, so they would be paramagnetic at all but the lowest temperatures.", "The gap depends on the order: in r²SCAN+rVV10 and on the same k-points, another state, with opposed spins and no net moment, has a gap that is 0.08 eV wider."]}, "run_times": {"this_property": ["r²SCAN+rVV10 single point with electric field gradients (9 atoms, 128 k-points, spin-polarised): 10 s on 16 vCPUs (AMD EPYC).", "r²SCAN+rVV10 single point (9 atoms, 128 k-points, spin-polarised): 30 s on 16 vCPUs (Intel Xeon).", "Together these used 11 vCPU-minutes."]}}